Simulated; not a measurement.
{"formula": "ZrPtGe", "space_group": "F-43m", "property": "lattice thermal conductivity", "of": {"temperature_K": 300}, "method": {"name": "the phonons' Boltzmann equation with three-phonon, four-phonon and isotope scattering, and wave-like tunnelling between branches, on forces from r²SCAN", "program": "The DFT code, phono3py 4.13 and FourPhonon 1.3, with our own scripts for the force constants", "known_error": "In our test of r²SCAN near 300 K on 44 crystals that are bonded in three dimensions, it lay typically 13% above single crystals' measured values and 50% above polycrystals', and one in ten was off by a factor of 2."}, "notes": ["The conductivity is a mean over directions, for the perfect lattice as it is at 0 K, whether or not that survives to this temperature.", "The force constants were fitted to the forces in 78 randomly displaced supercells, with Born charges found by perturbation theory with r²SCAN.", "The strongest bonds set the cubic forces' share, which says little of a loosely held atom.", "The carriers' medians are weighted by the heat that each mode carries, and that of the free path needn't be the product of the other two. These medians follow whichever modes still carry the heat, so more scattering can raise them.", "Branches are counted from the lowest at each wavevector.", "The phonons' mesh has 4,913 wavevectors, and a listed mode's share of the heat is that of all its equivalent wavevectors together. The modes nearest Γ also stand for the longer waves that the mesh misses, so their shares, and those of the lowest frequencies, depend on the mesh.", "Tunnelling between branches is in the conductivity, and is left out of the shares of the heat and of the medians.", "The grains' walls are taken to scatter every phonon.", "The crystal is taken as perfectly ordered, and any mixing of its elements on one kind of site, as in a solid solution, would usually lower the conductivity, and greatly if their masses differ widely.", "Wavevectors q are in the reciprocal axes of the conventional cell.", "The values leave out spin–orbit coupling.", "The remaining notes are on the crystal's structure and ground state.", "In an intermetallic compound, boride, carbide or silicide of a transition metal, the gap in r²SCAN can be too wide as well as too narrow.", "With spin–orbit coupling a gap in r²SCAN is usually too narrow, so it needn't be nearer the real one than the gap without."], "values": {"conductivity_W_per_m_K": 14, "isotopically_pure_conductivity_W_per_m_K": 15, "conductivity_in_100_nm_grains_W_per_m_K": 7.5, "frequency_below_which_heat_is_carried_in_100_nm_grains_cm-1": {"50%": 82, "90%": 162}, "percent_of_heat_by_the_lowest_three_branches_in_100_nm_grains": 85, "lattice_thermal_diffusivity_mm2_per_s": 7.1, "isochoric_heat_capacity_MJ_per_m3_K": 2.0, "heat_carriers": {"median_free_path_nm": 63, "median_speed_km_per_s": 2.4, "median_lifetime_ps": 22, "percent_of_heat_capacity_that_carries_half_the_heat": 1.6}, "frequency_below_which_heat_is_carried_cm-1": {"50%": 61, "90%": 127}, "percent_of_heat_by_frequency_cm-1": {"0 to 20": 8, "20 to 40": 24, "40 to 60": 16, "60 to 80": 17, "80 to 100": 13, "100 to 120": 9, "120 to 140": 4, "140 to 160": 2, "160 to 180": 3, "over 180": 3}, "percent_of_heat_by_branch": {"1": 26, "2": 25, "3": 40, "4": 3, "5": 1, "6": 2, "7 to 9": 2}, "modes_that_carry_the_most_heat": [{"branch": 3, "at": "q = (1/17, 1/17, 1/17)", "equivalent_wavevectors": 8, "frequency_cm-1": 28, "speed_km_per_s": 5.0, "lifetime_ps": 180, "percent_of_heat": 6.7}, {"branch": 3, "at": "q = (2/17, 0, 0)", "equivalent_wavevectors": 6, "frequency_cm-1": 30, "speed_km_per_s": 4.6, "lifetime_ps": 180, "percent_of_heat": 4.0}, {"branch": 3, "at": "q = (3/17, 1/17, 1/17)", "equivalent_wavevectors": 24, "frequency_cm-1": 50, "speed_km_per_s": 4.6, "lifetime_ps": 46, "percent_of_heat": 3.1}, {"branch": 1, "at": "q = (3/17, 1/17, 1/17)", "equivalent_wavevectors": 24, "frequency_cm-1": 26, "speed_km_per_s": 2.6, "lifetime_ps": 130, "percent_of_heat": 2.6}, {"branch": 3, "at": "q = (2/17, 2/17, 0)", "equivalent_wavevectors": 12, "frequency_cm-1": 44, "speed_km_per_s": 4.7, "lifetime_ps": 56, "percent_of_heat": 2.1}, {"branch": 1, "at": "q = (1/17, 1/17, 1/17)", "equivalent_wavevectors": 8, "frequency_cm-1": 13, "speed_km_per_s": 2.4, "lifetime_ps": 240, "percent_of_heat": 2.0}, {"branch": 2, "at": "q = (1/17, 1/17, 1/17)", "equivalent_wavevectors": 8, "frequency_cm-1": 13, "speed_km_per_s": 2.4, "lifetime_ps": 240, "percent_of_heat": 2.0}, {"branch": 2, "at": "q = (3/17, 1/17, 1/17)", "equivalent_wavevectors": 24, "frequency_cm-1": 28, "speed_km_per_s": 2.6, "lifetime_ps": 92, "percent_of_heat": 1.9}], "heat_capacity_weighted_anharmonic_linewidth_percent_of_frequency": 0.46, "cubic_forces_at_classical_thermal_displacements_percent_of_harmonic": 13, "four_phonon_percent_of_heat_carrying_phonons_scattering": 3, "tunnelling_percent_of_conductivity": 1}, "structure": {"cell": {"a": 6.17}, "sites": [["Zr", "4a", 0, 0, 0], ["Pt", "4c", 0.25, 0.25, 0.25], ["Ge", "4b", 0.5, 0.5, 0.5]], "relaxed_in": "r²SCAN", "starting_structure": "a calculated one from the Alexandria database"}, "ground_state": {"method": "r²SCAN", "program": "dft", "energy_above_hull_meV_per_atom": 0, "magnetic_order": "none"}, "notes_on_the_results": {"notes": ["The conductivity would be 4% higher without four-phonon scattering, and 3% lower in the relaxation-time approximation.", "Our own correction for the longest sound waves, which phono3py's mesh samples poorly, gives 9% of the conductivity.", "By the fitted force constants, the lowest optical mode at Γ is 174 cm⁻¹, with 71% of its kinetic energy on Ge and 29% on Pt; and the lowest mode of the waves that double the cell, at L, is 81 cm⁻¹, moving the atoms mostly across the wavevector, with 76% of its kinetic energy on Pt and 18% on Zr. A mode can be low because its atoms are heavy, so these shares needn't show which atom is held most loosely.", "A separate calculation of its harmonic spectrum, by frozen waves, found no imaginary mode at its own wavevectors."]}, "run_times": {"this_property": ["Drawing of randomly displaced supercells: 1 s on 4 vCPUs (Intel Xeon).", "r²SCAN single point, 76 runs: from 14 s (18 atoms, 18 k-points) to 34 s (30 atoms, 16 k-points) on 4 vCPUs (AMD EPYC), summing to 29 min.", "r²SCAN single point, 6 runs (30 atoms): from 14 s (18 k-points) to 23 s (36 k-points) on 16 vCPUs, summing to 1.8 min.", "r²SCAN DFPT permittivity and Born charges with their ground state (3 atoms, 6×6×6 k-mesh, further k-points of its own for the field's response): 15 s on 4 vCPUs (AMD EPYC).", "phono3py and FourPhonon, phonon Boltzmann transport with three-phonon scattering and randomly sampled four-phonon processes, after a fit of force constants to given forces (3 atoms, 4,913 three-phonon q-points): 84 s on 16 vCPUs (AMD EPYC).", "Together these used 2.8 vCPU-hours."]}}